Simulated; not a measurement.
{"step": "AlH(CH3)Cl* → AlH(CH3)* + Cl*", "face": "RuAl(100)", "about": "Part of a network of reactions for the thermal atomic layer deposition of RuAl on itself. The slab was cut from the crystal at rev-vdW-DF2's lattice (a = 2.993 Å), and is 8.8 Å thick, with its lowest 57% of atoms held and Al outermost. In rev-vdW-DF2 it had the lowest surface energy of 8 endings of 5 low-index faces that aren't polar, each in its smallest cell, at chemical potentials midway between those of the film's equilibria with its two neighbouring solids. In rev-vdW-DF2's tests of this slab with Cl, CO and an adatom, a finer k-mesh than the energies' moved an energy of adsorption by up to 0.02 eV (0.9%), a wider cell (where the site was the same) by 0.02 eV (0.9%), and more held layers by 0.02 eV (1.2%), where the percentages are of those energies' mean size.", "method": "Plane-wave PAW DFT in our DFT code. rev-vdW-DF2 made the structures and vibrations, from starts that learned potentials proposed, and r²SCAN+rVV10, optB88-vdW and RPBE are single points on those structures. optB88-vdW is close kin to rev-vdW-DF2, so their agreement shows little, and RPBE has no dispersion, so it binds large fragments too weakly. A star marks what is adsorbed. Each fragment is alone in its cell on a clean face, where a film that grows is crowded and rough. Energies are electronic, with no zero-point energy unless they say so. The slab is Al48Ru36, with its lowest 48 atoms held, in a cell of 1.07 nm² by 25 Å, with a dipole correction. Its k-mesh is 2×2 shifted for structures and 3×3 for energies, which are extrapolated from a Gaussian smearing of 0.2 eV. Each energy had a search for lower electronic states. rev-vdW-DF2's also tested for a magnet, and the other methods have spin only where it found one. Wavenumbers are with the slab held still, so by the reduced mass the stretch of a bond to one of its atoms is too low, by up to about half where that atom is much the lighter. Reactants and products are each at their lowest found, and apart, from runs that aren't among those timed here. Free molecules and solids were relaxed in rev-vdW-DF2 too, in cells and meshes of their own, and each method has one cutoff for them and the slab. Atoms count as bonded within 1.22 times the sum of their covalent radii plus 0.1 Å, and hollows of different stacking aren't told apart.", "search": "The learned potential PET-MAD began 18 scans and 40 guesses with the bonds half made, and refined the lowest, which it also tried at 24 other places. Another learned potential climbed from 32 copies of the lowest tops. DFT tried 3 of the lowest paths, and a lower one may exist. Moves between sites and conformers are taken to be faster than the step. One calculator jumped between all these structures, which is the likely cause of any warning on its trajectory's energy.", "known_errors": ["Against 15 barriers of small molecules on Ru, Rh, Ir and NiAl, derived from measurements (three are those of functionals that match molecular beams, one of them RPBE), the mean absolute error was 0.41 eV (46% of the mean size) in rev-vdW-DF2, 0.50 (55%) in r²SCAN+rVV10, 0.35 (39%) in optB88-vdW and 0.16 (18%) in RPBE. On average rev-vdW-DF2 put the 7 from the gas 0.56 eV (77%) too low, the 5 splittings on the surface 0.29 eV (31%) too low and the 3 recombinations 0.28 eV (22%) too high. In rev-vdW-DF2, 29 differences between them of over 0.2 eV (0.87 on average) were 58% off, and 86% had the right sign. So rev-vdW-DF2 missed our pass mark (0.2 eV and 25%, with differences under 50% off and 85% right in sign). RPBE met it. Trends between faces are barely tested. No measured case had a halogen, a precursor or a large ligand, or was on Mo or a silicide.", "In all 26 whole reactions that were checked against tabulated enthalpies (of metal halides, carbonyls and RuO₄), all four methods put the way from the gaseous precursor to the film too far uphill, by a mean 1.6 to 1.9 eV a molecule (47% to 57% of the mean size). Their spread doesn't show this error, and how it's shared among the steps is unknown.", "A random 162 steps were searched again on PET-MAD alone, about three times as hard and from another seed. In rev-vdW-DF2 its top was over 0.1 eV lower (about 14% of a typical barrier) in 24, and that much higher in 11. Only 10 of the lower ones were converged saddles that lead to the products, and those were at most 0.5 eV lower.", "As a test of the program alone, VASP made r²SCAN+rVV10 single points on the same structures for 1099 steps of smaller fragments without spin. Its barriers differed from our DFT code's by a mean 0.004 eV (0.6% of their mean size), and by at most 0.03."], "outcome": "The top is a saddle that was converged on DFT's forces, with a negative curvature along its mode. DFT relaxations from its two sides gave the structures before and after it. Those could stop at 0.05 eV/Å, so either may be a shelf and no true minimum.", "top_above_the_reactants_eV": {"rev-vdW-DF2": 0.61, "r²SCAN+rVV10": 0.76, "optB88-vdW": 0.59, "RPBE": 0.56, "range": "0.20 eV, 32% of their mean size (0.17 eV without RPBE)"}, "top_above_the_free_molecule_eV": {"rev-vdW-DF2": -1.67, "r²SCAN+rVV10": -1.74, "optB88-vdW": -1.7, "RPBE": -1.06, "range": "0.68 eV, 44% of their mean size (0.07 eV without RPBE)", "signs": "agree"}, "reaction_energy_eV": {"rev-vdW-DF2": 0.58, "r²SCAN+rVV10": 0.73, "optB88-vdW": 0.55, "RPBE": 0.43, "range": "0.30 eV, 52% of their mean size (0.18 eV without RPBE)", "signs": "agree"}, "rates": {"about": "By transition-state theory, at kT/h over the highest in free energy of the top and the two sides, with no tunnelling, diffusion or count of equivalent paths. Where two fragments meet, a constant is per site, and is to be multiplied by both coverages. The adsorbate's atoms vibrate harmonically on a rigid slab, with imaginary modes and those under 50 cm⁻¹ raised to that, which understates the entropy of what is loosely bound.", "°C": [200, 300, 400], "forward": {"rev-vdW-DF2_zero_point_change_to_the_top_eV": -0.02, "rev-vdW-DF2_prefactor_over_the_top_at_300_°C_per_s": "7.1e+12", "log10_rate_constant_per_s": {"rev-vdW-DF2": [6.5, 7.7, 8.5], "r²SCAN+rVV10": [5.0, 6.4, 7.4], "optB88-vdW": [6.8, 7.9, 8.6], "RPBE": [7.1, 8.2, 8.9], "range": [2.1, 1.8, 1.5], "range_without_RPBE": [1.8, 1.5, 1.2]}}, "backward": {"rev-vdW-DF2_zero_point_change_to_the_top_eV": 0.0, "rev-vdW-DF2_prefactor_over_the_top_at_300_°C_per_s": "1.1e+12", "log10_rate_constant_per_s": {"rev-vdW-DF2": [11.7, 11.8, 11.8], "r²SCAN+rVV10": [11.7, 11.8, 11.8], "optB88-vdW": [11.6, 11.7, 11.7], "RPBE": [10.8, 11.0, 11.2], "range": [0.9, 0.8, 0.6], "range_without_RPBE": [0.1, 0.1, 0.1]}}, "from_the_gas": {"about": "Of an ideal gas that is trapped at every collision, and then either leaves or takes this step, on 15 sites a nm².", "collisions_per_site_and_s_at_10_Pa": [9100.0, 8300.0, 7600.0], "log10_chance_per_collision": {"rev-vdW-DF2": [0.0, 0.0, 0.0], "r²SCAN+rVV10": [0.0, 0.0, 0.0], "optB88-vdW": [0.0, 0.0, 0.0], "RPBE": [0.0, 0.0, 0.0], "range": [0.0, 0.0, 0.0], "range_without_RPBE": [0.0, 0.0, 0.0]}}}, "in_rev-vdW-DF2": {"apart": {"AlH(CH3)Cl*": "Al to 4 Al and 1 Ru; Cl to 1 Al; H to 1 Al", "AlH(CH3)*": "Al to 4 Al and 1 Ru; H to 1 Al", "Cl*": "Cl to 1 Al"}, "along_the_path": {"before": {"eV_against_the_top_on_the_structures_mesh": -0.62, "parting_Al1–Cl6_Å": 2.31, "bonded": "Al to 4 Al and 1 Ru; Cl to 1 Al; H to 1 Al"}, "top": {"eV_against_the_top_on_the_structures_mesh": 0.0, "parting_Al1–Cl6_Å": 3.52, "bonded": "Al to 4 Al and 1 Ru; Cl to 2 Al; H to 1 Al"}, "after": {"eV_against_the_top_on_the_structures_mesh": -0.06, "parting_Al1–Cl6_Å": 4.78, "bonded": "Al to 4 Al and 1 Ru; Cl to 1 Al; H to 1 Al"}}, "at_the_top": {"bonds_to_the_slab_Å": {"Al1–Ru(s)": [2.46], "Al1–Al(s)": [2.57, 2.79, 2.86, 3.02], "Cl6–Al(s)": [2.42, 2.61], "H7–Al(s)": [1.77]}, "own_bonds_Å": {"Al1–C2": 1.96, "C2–H3": 1.1, "C2–H4": 1.1, "C2–H5": 1.1, "Al1–H7": 1.78}, "bader_charge_e": -0.53, "bader_charges_e": {"Al1": 1.91, "C2": -0.72, "H3": 0.02, "H4": 0.01, "H5": -0.0, "Cl6": -0.87, "H7": -0.86}, "work_function_eV": {"clean": 3.36, "with_it": 3.87}, "d_band_centre_of_the_bonded_atoms_when_clean_eV": -1.24, "largest_move_of_a_slab_atom_Å": 0.51, "wavenumbers_cm-1": "28i 66 83 85 102 167 206 226 244 577 623 637 641 1169 1196 1300 1390 1391 2934 3007 3014", "structure_Å": "Al1 0.00 0.00 1.70; C2 -0.05 -0.80 3.49; H3 0.73 -0.37 4.13; H4 -1.03 -0.62 3.97; H5 0.11 -1.89 3.45; Cl6 3.44 -0.55 2.22; H7 -0.29 1.74 1.94; Ru(s) 0.13 -0.21 -0.75; Al(s) -0.34 2.06 0.20; Al(s) 2.40 0.18 0.15; Al(s) -2.14 -0.68 0.03; Al(s) 0.58 -2.45 0.02; Al(s) 4.62 -1.44 0.07"}}, "notes": ["No barrier was sought between the gas and its adsorbed state."], "run_times": ["a search for a fragment's poses with the learned potential PET-MAD (91 atoms): 409 s on 16 vCPUs (AMD EPYC).", "a search for a step's saddles with the learned potential PET-MAD (91 atoms): 925 s on 16 vCPUs (AMD EPYC).", "rev-vdW-DF2 search for a saddle and its ends in our DFT code, with the learned potential PET-MAD choosing the steps (91 atoms): 896 s on 16 vCPUs (AMD EPYC).", "rev-vdW-DF2 relaxation of a slab in our DFT code (84 atoms): 28 s on 16 vCPUs (AMD EPYC).", "rev-vdW-DF2 single point on a slab in our DFT code, with a search for lower electronic states, 3 runs (84 to 91 atoms): 19 to 350 s each on 16 vCPUs (AMD EPYC).", "r²SCAN+rVV10 single point on a slab in our DFT code, with a search for lower electronic states, 2 runs (84 to 91 atoms): 89 to 184 s each on 16 vCPUs (AMD EPYC).", "optB88-vdW single point on a slab in our DFT code, with a search for lower electronic states, 2 runs (84 to 91 atoms): 42 to 57 s each on 16 vCPUs (AMD EPYC).", "RPBE single point on a slab in our DFT code, with a search for lower electronic states, 2 runs (84 to 91 atoms): 21 to 39 s each on 16 vCPUs (AMD EPYC).", "searches for saddles and their ends with a learned potential, and not DFT (91 atoms): 21 s on one shared H100.", "rev-vdW-DF2 force constants of an adsorbate by finite differences in our DFT code, 2 runs (91 atoms): 339 to 441 s each on 16 vCPUs (AMD EPYC)."]}